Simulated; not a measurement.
{"material": "amorphous SiO₂/largely crystalline HfO₂ with an oxide layer of Tl, at 10.9×10¹⁴ cations/cm²", "family": "thinner and thicker dipole layers between amorphous silica and largely crystalline hafnia", "design": {"dopant": "Tl", "codopant": null, "share": 50, "cations": 12}, "added_cations_1e14_per_cm2": {"Tl": 10.88}, "method": "Learned potentials made this structure. NEP89 quenched the two films, and PET-MAD relaxed them, and then, with every mass set to 25 u, melted the middle of the stack at 5000 K, held it at 3200 K for 4.5 ps, cooled it to 1400 K in 9 ps and then to 100 K, and relaxed it. r²SCAN at 500 eV (PAW, Γ point, dipole correction) then relaxed it for up to 12 steps, towards 0.12 eV/Å. Atoms tagged 0 stayed where the potentials put them, and those tagged 2 moved as one body. The undoped stacks' and crystalline oxides' values were calculated beforehand in the DFT code, with the same PAW files. A threshold shift is the vacuum step of a blank, which is the same stack with a layer of HfO₂, less this stack's. The blank's layer has as many cations as this one. What HSE06 adds to the blank is taken from a blank with eight. No cell was tested for whether bonds still join the silica to the hafnia.", "check_against_measurements": "At this dose the method failed its check. With La, Al and Y, mean shifts from the blank were 0.37 V off, where predicting no shift gives 0.29, though the three came out in the measured order. From the stack with no layer, which wasn't the check's zero, they were 0.20 V off. The measured values were interpolated or scaled from other doses, and the other elements and quantities are unchecked at this one. No measured shift was compared for Tl.", "limits": "There is no silicon channel, gate metal or fixed charge, and the layer was put at the interface by hand. The potentials have no explicit long-range electrostatics. PET-MAD's energies favour large dipoles more than r²SCAN's do, so it probably exaggerates differences between layers. The slab's free faces can set its gap. The melt's height is fixed by an assumed volume for each oxide, which the added thickness mostly repeats.", "note": "This is one small glass. Its step scatters from glass to glass by 0.6 to 1.2 V, depending on the layer, so only the mean of many is a prediction. A state's shares are as the DFT code divides it among the atoms, and another division would give other shares.", "zero_of_the_shifts": "The blank only adds HfO₂ to HfO₂, which should shift nothing, yet its vacuum step lies 0.41 ± 0.05 V from that of the stack with no layer, for an unknown cause. So the zero of these shifts is unsure by about that much, and those from the blank were mostly more negative than the measured ones.", "threshold_shift_of_all_cells_V": {"mean": -1.462, "standard_error": 0.076, "cells": 119, "mean_from_the_stack_with_no_layer": -1.042}, "r2SCAN": {"vacuum_step_hafnia_less_silica_eV": 0.714, "slab_gap_eV": 2.727, "highest_filled_state_shares": {"Si": 0.0, "O": 0.61, "Hf": 0.04, "Tl": 0.35}, "lowest_empty_state_shares": {"Si": 0.02, "O": 0.29, "Hf": 0.01, "Tl": 0.68}, "threshold_shift_V": -2.434, "largest_force_left_eV_per_angstrom": 0.069, "dopants": {"Tl": {"effective_coordination_number": 3.24, "oxygen_bond_angstrom": 2.599, "share_of_its_oxygens_on_Si": 0.53, "share_of_its_oxygens_on_Hf": 0.53}}, "Si_O_Si_bridges": 46, "oxygens_on_one_Si": 5, "O_O_bonds": 0}, "structure_from_the_learned_potentials": {"cell_angstrom": [10.5, 10.5, 31.0], "elements": "Si O O Si Si O O O O Si O O O Si O Si O Si O O O O Si O Si Si Si Si O O Si O O O Si Si Si Si O O O O Si O O O Si O O O O O O O O Si O O O O O O O O O Si O Si O Si O Si O O O Hf O O Hf O Hf Hf Hf O O Hf Hf O Hf O O O Hf O Hf O O O O O Hf Hf O O Hf O Hf O O O O O O Hf Hf O O Hf O O O O O Hf O Hf O O O Hf O Hf O O O Hf Hf O O Hf O O O O Tl Tl Tl Tl Tl Tl Tl Tl Tl O O Tl Tl O O O Tl O", "tags": "011110101110101011011100011100110011010010000101001111111101111000100001212211212121211222211211112122212211112111122122121122222212211212112121111111111111111111", "positions_angstrom": [[6.169, 8.598, 8.721], [1.29, 10.08, 11.45], [9.665, 3.208, 9.873], [10.249, 9.908, 10.961], [5.752, 6.14, 13.721], [3.147, 6.063, 6.962], [3.202, 5.611, 11.304], [7.966, 6.501, 6.218], [5.337, 8.011, 9.972], [6.903, 8.475, 15.35], [8.638, 6.93, 13.305], [3.481, 0.656, 8.382], [3.872, 9.051, 11.856], [1.668, 5.991, 7.652], [7.866, 8.434, 16.654], [1.436, 3.488, 6.353], [1.431, 1.654, 14.356], [1.691, 2.419, 13.013], [7.749, 8.847, 8.912], [6.913, 5.027, 13.551], [4.988, 1.266, 10.412], [1.629, 7.554, 11.633], [9.06, 3.06, 6.698], [9.16, 4.525, 7.343], [2.323, 1.757, 8.569], [10.191, 3.907, 11.247], [3.604, 4.641, 12.536], [1.823, 6.254, 10.713], [2.502, 4.258, 5.34], [5.231, 5.897, 5.562], [8.881, 7.926, 9.586], [9.312, 4.726, 14.723], [0.892, 1.212, 9.091], [1.892, 6.64, 9.132], [5.321, 8.368, 11.554], [8.556, 5.322, 13.469], [6.396, 6.218, 6.706], [2.242, 8.952, 12.219], [6.425, 4.864, 7.643], [9.197, 1.808, 7.732], [7.747, 9.004, 14.063], [5.918, 7.503, 7.561], [6.14, 3.351, 7.066], [2.119, 2.193, 7.017], [5.834, 2.175, 8.136], [2.949, 2.779, 9.704], [3.899, 4.96, 5.989], [6.684, 9.138, 11.927], [10.445, 3.09, 5.758], [4.702, 3.563, 6.317], [9.393, 9.406, 12.252], [2.867, 1.652, 12.109], [0.659, 5.153, 10.91], [8.932, 4.519, 12.06], [4.558, 3.534, 11.771], [3.852, 2.281, 10.989], [2.332, 3.932, 13.228], [9.368, 0.658, 10.343], [7.493, 2.953, 6.184], [4.348, 5.317, 13.816], [8.287, 7.417, 10.991], [10.232, 8.778, 9.797], [0.394, 2.711, 12.076], [9.209, 6.753, 8.55], [0.376, 6.528, 6.731], [5.028, 0.92, 8.8], [5.532, 6.945, 12.332], [9.854, 1.72, 9.214], [5.696, 10.062, 8.3], [9.309, 6.097, 7.101], [1.32, 4.409, 7.713], [8.139, 8.34, 12.505], [7.309, 10.173, 23.843], [3.846, 6.116, 19.791], [2.056, 2.437, 25.608], [5.56, 3.808, 24.133], [2.178, 4.758, 17.772], [9.091, 8.866, 22.022], [3.811, 6.392, 25.236], [2.158, 10.14, 18.116], [2.059, 3.807, 24.135], [7.312, 10.34, 17.375], [9.059, 9.059, 24.136], [5.805, 1.256, 21.428], [5.562, 5.247, 25.659], [7.328, 2.655, 21.491], [0.318, 7.263, 21.431], [7.308, 7.647, 23.651], [0.311, 6.394, 25.236], [0.306, 7.646, 23.651], [9.059, 7.688, 25.609], [5.494, 8.848, 22.01], [2.047, 9.886, 20.084], [5.561, 10.497, 25.658], [5.526, 5.062, 20.325], [0.264, 8.753, 19.952], [7.305, 9.233, 20.153], [9.067, 3.651, 22.047], [2.056, 7.687, 25.611], [0.547, 3.447, 19.785], [2.058, 9.058, 24.137], [7.311, 6.393, 25.235], [3.804, 7.646, 23.652], [7.755, 1.317, 16.218], [0.31, 1.144, 25.233], [0.309, 10.171, 23.845], [0.17, 2.51, 21.459], [3.923, 3.584, 19.906], [3.498, 0.765, 20.506], [0.634, 6.301, 19.612], [0.306, 2.395, 23.649], [2.08, 8.764, 21.924], [2.074, 3.255, 21.959], [2.036, 4.903, 19.743], [5.404, 10.104, 20.39], [9.059, 10.497, 25.659], [3.803, 2.395, 23.65], [7.29, 7.512, 21.433], [0.311, 4.923, 23.846], [2.06, 10.496, 25.66], [5.687, 0.227, 18.476], [5.557, 2.438, 25.604], [2.069, 6.148, 21.678], [3.725, 7.361, 21.53], [2.062, 5.245, 25.66], [3.81, 1.144, 25.234], [9.057, 2.438, 25.605], [3.81, 4.922, 23.845], [5.557, 7.688, 25.607], [9.06, 3.809, 24.133], [8.999, 6.42, 21.346], [7.31, 1.145, 25.232], [3.809, 10.171, 23.846], [0.634, 0.686, 20.732], [3.854, 8.752, 19.957], [5.559, 9.059, 24.134], [3.926, 2.426, 21.515], [7.305, 2.398, 23.648], [5.517, 6.334, 21.88], [9.23, 10.067, 20.366], [9.061, 5.247, 25.659], [8.769, 1.372, 21.019], [7.31, 4.924, 23.843], [6.814, 6.475, 19.722], [3.7, 8.38, 17.413], [0.088, 10.115, 14.815], [6.798, 5.059, 10.443], [3.69, 1.65, 17.76], [4.317, 5.056, 17.152], [0.105, 1.897, 17.637], [1.07, 5.462, 15.495], [7.12, 1.047, 13.872], [8.89, 5.24, 19.055], [2.13, 9.106, 13.798], [5.885, 9.647, 15.81], [7.545, 3.758, 16.396], [10.457, 7.975, 17.609], [6.979, 3.67, 19.843], [5.518, 3.719, 22.025], [6.051, 7.101, 14.976], [3.732, 0.313, 14.515], [9.062, 10.443, 18.388]]}, "structure_after_r2SCAN": {"cell_angstrom": [10.5, 10.5, 31.0], "elements": "Si O O Si Si O O O O Si O O O Si O Si O Si O O O O Si O Si Si Si Si O O Si O O O Si Si Si Si O O O O Si O O O Si O O O O O O O O Si O O O O O O O O O Si O Si O Si O Si O O O Hf O O Hf O Hf Hf Hf O O Hf Hf O Hf O O O Hf O Hf O O O O O Hf Hf O O Hf O Hf O O O O O O Hf Hf O O Hf O O O O O Hf O Hf O O O Hf O Hf O O O Hf Hf O O Hf O O O O Tl Tl Tl Tl Tl Tl Tl Tl Tl O O Tl Tl O O O Tl O", "tags": "011110101110101011011100011100110011010010000101001111111101111000100001212211212121211222211211112122212211112111122122121122222212211212112121111111111111111111", "positions_angstrom": [[6.169, 8.598, 8.721], [1.274, 10.073, 11.44], [9.64, 3.212, 9.846], [10.232, 9.894, 10.966], [5.718, 6.106, 13.714], [3.147, 6.063, 6.962], [3.153, 5.594, 11.311], [7.966, 6.501, 6.218], [5.346, 8.024, 9.978], [6.851, 8.469, 15.351], [8.63, 6.854, 13.266], [3.481, 0.656, 8.382], [3.84, 9.009, 11.859], [1.668, 5.991, 7.652], [7.654, 8.51, 16.751], [1.436, 3.488, 6.353], [1.333, 1.646, 14.311], [1.674, 2.395, 12.986], [7.749, 8.847, 8.912], [6.863, 4.983, 13.484], [4.987, 1.267, 10.406], [1.58, 7.552, 11.626], [9.06, 3.06, 6.698], [9.16, 4.525, 7.343], [2.323, 1.757, 8.569], [10.18, 3.893, 11.229], [3.569, 4.627, 12.541], [1.788, 6.252, 10.718], [2.502, 4.258, 5.34], [5.231, 5.897, 5.562], [8.871, 7.918, 9.595], [9.2, 4.68, 14.777], [0.892, 1.212, 9.091], [1.892, 6.64, 9.132], [5.293, 8.333, 11.574], [8.512, 5.257, 13.483], [6.396, 6.218, 6.706], [2.207, 8.94, 12.232], [6.425, 4.864, 7.643], [9.197, 1.808, 7.732], [7.801, 8.918, 14.108], [5.918, 7.503, 7.561], [6.14, 3.351, 7.066], [2.119, 2.193, 7.017], [5.834, 2.175, 8.136], [2.954, 2.778, 9.697], [3.899, 4.96, 5.989], [6.657, 9.076, 11.993], [10.445, 3.09, 5.758], [4.702, 3.563, 6.317], [9.368, 9.374, 12.239], [2.872, 1.624, 12.109], [0.605, 5.168, 10.879], [8.926, 4.445, 12.087], [4.539, 3.538, 11.762], [3.846, 2.271, 10.997], [2.305, 3.903, 13.214], [9.366, 0.648, 10.329], [7.493, 2.953, 6.184], [4.314, 5.294, 13.822], [8.261, 7.398, 10.984], [10.217, 8.771, 9.792], [0.426, 2.686, 11.984], [9.209, 6.753, 8.55], [0.376, 6.528, 6.731], [5.028, 0.92, 8.8], [5.486, 6.886, 12.308], [9.854, 1.72, 9.214], [5.696, 10.062, 8.3], [9.309, 6.097, 7.101], [1.32, 4.409, 7.713], [8.134, 8.299, 12.534], [6.896, 10.637, 23.736], [3.425, 6.569, 19.704], [1.642, 2.902, 25.501], [5.146, 4.273, 24.026], [1.753, 5.245, 17.717], [8.669, 9.337, 21.905], [3.398, 6.857, 25.129], [1.778, 10.495, 18.022], [1.646, 4.272, 24.028], [6.95, 10.446, 17.342], [8.645, 9.523, 24.028], [5.404, 1.724, 21.243], [5.148, 5.712, 25.552], [6.93, 3.115, 21.382], [-0.117, 7.711, 21.36], [6.894, 8.111, 23.544], [-0.102, 6.858, 25.129], [-0.107, 8.11, 23.544], [8.646, 8.153, 25.502], [5.103, 9.32, 21.894], [1.64, 10.319, 20.001], [5.147, 10.962, 25.551], [5.117, 5.534, 20.235], [-0.125, 9.171, 19.853], [6.909, 9.697, 20.0], [8.659, 4.1, 21.937], [1.643, 8.152, 25.504], [0.126, 3.866, 19.667], [1.645, 9.522, 24.03], [6.897, 6.858, 25.128], [3.39, 8.11, 23.545], [7.319, 1.419, 16.146], [-0.104, 1.609, 25.126], [-0.104, 10.636, 23.738], [-0.254, 2.953, 21.347], [3.53, 4.031, 19.787], [3.095, 1.216, 20.368], [0.218, 6.712, 19.558], [-0.108, 2.86, 23.542], [1.671, 9.218, 21.83], [1.668, 3.734, 21.81], [1.612, 5.306, 19.713], [4.997, 10.54, 20.275], [8.646, 10.961, 25.552], [3.389, 2.86, 23.543], [6.882, 7.98, 21.331], [-0.103, 5.387, 23.739], [1.646, 10.961, 25.552], [5.224, 0.41, 18.275], [5.143, 2.903, 25.497], [1.65, 6.593, 21.605], [3.301, 7.795, 21.461], [1.648, 5.71, 25.553], [3.396, 1.609, 25.127], [8.643, 2.903, 25.498], [3.396, 5.386, 23.738], [5.143, 8.153, 25.5], [8.646, 4.274, 24.026], [8.571, 6.88, 21.272], [6.896, 1.61, 25.125], [3.395, 10.636, 23.738], [0.228, 1.12, 20.634], [3.442, 9.179, 19.889], [5.145, 9.524, 24.028], [3.528, 2.878, 21.4], [6.891, 2.862, 23.541], [5.114, 6.789, 21.798], [8.85, 10.52, 20.253], [8.647, 5.712, 25.552], [8.361, 1.853, 20.827], [6.897, 5.389, 23.736], [6.379, 6.965, 19.622], [3.418, 8.543, 17.534], [-0.04, 10.148, 14.826], [6.802, 5.043, 10.507], [3.284, 1.91, 17.671], [3.932, 5.162, 17.141], [-0.223, 2.16, 17.522], [0.883, 5.695, 15.431], [6.875, 1.006, 13.841], [8.423, 5.693, 18.871], [2.056, 9.08, 13.802], [5.785, 9.654, 15.614], [7.224, 3.816, 16.389], [10.318, 8.162, 17.585], [6.566, 4.142, 19.742], [5.104, 4.173, 21.916], [6.054, 7.06, 14.958], [3.548, 0.274, 14.708], [8.7, 10.802, 18.273]]}, "run_times": ["melt and quench of 2 cells with the learned potential PET-MAD, 64 runs (162 atoms): 2,665 to 5,609 s each on 4 vCPUs (AMD EPYC, Intel Xeon).", "r²SCAN relaxation, 119 runs (162 atoms): 107 to 829 s each on 16 vCPUs (AMD EPYC, Intel Xeon).", "HSE06 single point, 4 runs (162 atoms): 426 to 900 s each on 16 vCPUs (AMD EPYC, Intel Xeon)."]}